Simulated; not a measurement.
{"formula": "Na4Pb", "space_group": "I4/m", "property": "band gap", "method": {"name": "HSE06, without phonons or spin–orbit coupling", "program": "dft", "known_error": "In our tests HSE06 closed several narrow gaps, of up to 0.3 eV, and an optical one of 0.75 eV. A zero can also be false where the real crystal has a lower symmetry."}, "values": {"band_gap_eV": 0.0, "band_gap_with_spin_orbit_eV": null}, "structure": {"cell": {"a": 7.497, "c": 5.304}, "sites": [["Na", "8h", 0.2189, 0.3833, 0], ["Pb", "2a", 0, 0, 0]], "relaxed_in": "r²SCAN", "starting_structure": "a calculated one from the Alexandria database"}, "ground_state": {"method": "r²SCAN", "program": "dft", "energy_above_hull_meV_per_atom": 18, "band_gap_eV": 0.0, "band_gap_with_spin_orbit_eV": 0.0, "magnetic_order": "none"}, "notes_on_the_results": {"notes": ["HSE06 with spin–orbit coupling wasn't run, since so plain a metal would have no gap with it either."]}, "run_times": {"this_property": ["HSE06 single point with band energies (5 atoms, 5×5×5 k-mesh, bands at 6 k-points): 18 s on 16 vCPUs (Intel Xeon)."]}}